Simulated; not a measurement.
{"formula": "C2H8BiGeNS4", "space_group": "P2_1", "property": "spontaneous polarisation and its reversal", "method": {"name": "r²SCAN+rVV10, by the Berry phase along a path from a relaxed non-polar structure, at 0 K", "program": "The DFT code, with our own scripts for that structure, the path, the branch and the barrier", "known_error": "In our only test against measurement of a route that moves protons, the tilting of thiourea's molecules, the polarisation was 1.9 times the measured one, and in ice a route that passes them between molecules gave one opposite to the molecules' own dipoles."}, "notes": ["The polarisation is the change from the reference, a non-polar structure halfway to the reversed crystal, on the one branch that the Berry phase follows over 7 points of a path from there to the crystal, which are interpolated and not relaxed. It is the charge that this route carries, and one that moves other atoms, or turns whole molecules, can give another size or the opposite sign.", "Protons move on this route. One that turns whole molecules or groups right over isn't tried, and may be far easier, with a polarisation of another size or the opposite sign.", "The reference was relaxed with its symmetry held, and is given with its own axes, origin and order of sites.", "The shifts of the crystal's sites run from the reference to the crystal, and are measured from the mean of the N atoms.", "The reference is the top of the path. Another route could be easier.", "The ideal field comes from the path's steepest slope of the energy against the polarisation, with the whole crystal turning over at once. Real crystals switch at far lower fields, by moving the walls between domains, if they don't break down first.", "Of four far references that were found, DFT was given only the nearest two.", "References were sought only in the crystal's primitive cell. An antipolar order that needs a larger cell wasn't tried, and could lie far lower, even below the crystal.", "Where a cation has a lone pair, as Pb, Bi and Sn can, r²SCAN can greatly overstate the polar distortion, as it did in PbTiO₃ and Sn₂P₂S₆.", "The values leave out spin–orbit coupling.", "The remaining notes are on the crystal's structure and ground state.", "Without spin–orbit coupling, the gap in r²SCAN+rVV10 of a compound of Pb, Bi or Po can be far wider than the real one, as it is in PbTe and Bi₂Te₃.", "With spin–orbit coupling a gap in r²SCAN+rVV10 is usually too narrow, so it needn't be nearer the real one than the gap without."], "caution": "Some of these results are doubtful; see the notes after them.", "values": {"spontaneous_polarisation_μC_per_cm2": 21.3, "switching_barrier_upper_bound_meV_per_atom": 4.6, "polar_well_depth_upper_bound_meV_per_atom": 4.6, "ideal_switching_field_upper_bound_MV_per_cm": 6.2, "its_components_along_the_axes_μC_per_cm2": {"b": 21.3}, "quanta_between_branches_μC_per_cm2": {"b": 23.6}, "shifts_along_the_polarisation_Å": {"N": 0.0, "H1": 0.5, "H2": 0.66, "H3": 0.14, "H4": -0.13, "H5": -0.23, "H6": 0.15, "H7": 0.2, "H8": -0.05, "Bi": 0.6, "Ge": 0.06, "C1": 0.35, "C2": 0.08, "S1": 0.33, "S2": -0.35, "S3": 0.03, "S4": 0.07}, "reference_band_gap_eV": 2.16, "reference_energy_above_the_crystal_meV_per_atom": 4.6, "reference_structure": {"space_group": "P2_1/m", "cell": {"a": 6.617, "b": 6.753, "c": 10.622, "beta": 107.33}, "sites": [["N", "2e", 0.1801, 0.25, 0.3582], ["H", "2e", 0.509, 0.25, 0.4482], ["H", "2e", 0.8481, 0.25, 0.2939], ["H", "4f", 0.0349, 0.6183, 0.5568], ["H", "4f", 0.1863, 0.1266, 0.3021], ["H", "4f", 0.3591, 0.1185, 0.5363], ["Bi", "2e", 0.2736, 0.25, 0.9709], ["Ge", "2e", 0.727, 0.25, 0.8502], ["C", "2e", 0.3655, 0.25, 0.4782], ["C", "2e", 0.9743, 0.25, 0.3867], ["S", "2e", 0.9226, 0.25, 0.7182], ["S", "2e", 0.9294, 0.25, 0.0583], ["S", "4f", 0.4901, 0.0074, 0.1781]]}}, "structure": {"cell": {"a": 6.663, "b": 6.853, "c": 10.616, "beta": 106.26}, "sites": [["N", "2a", 0.1873, -0.0084, 0.3591], ["H", "2a", -0.0143, 0.1968, 0.4054], ["H", "2a", 0.033, 0.4556, 0.5349], ["H", "2a", 0.1404, 0.5113, 0.7052], ["H", "2a", 0.1743, 0.8492, 0.3222], ["H", "2a", 0.2176, 0.0811, 0.2882], ["H", "2a", 0.3656, 0.1456, 0.5241], ["H", "2a", 0.3506, 0.8899, 0.5471], ["H", "2a", 0.5104, -0.0158, 0.4507], ["Bi", "2a", 0.2644, 0.0789, 0.958], ["Ge", "2a", 0.2843, 0.5006, 0.1564], ["C", "2a", 0.0152, 0.5421, 0.617], ["C", "2a", 0.3664, 1.0033, 0.4786], ["S", "2a", 0.073, 0.5396, 0.2798], ["S", "2a", 0.0939, 0.4411, 0.9493], ["S", "2a", 0.4827, 0.2393, 0.1978], ["S", "2a", 0.4888, 0.7587, 0.1698]], "relaxed_in": "r²SCAN+rVV10", "starting_structure": "a calculated one from the Materials Project"}, "ground_state": {"method": "r²SCAN+rVV10", "program": "dft", "energy_above_hull_meV_per_atom": 24, "magnetic_order": "none"}, "notes_on_the_results": {"notes": ["The path has a gap at every point that was calculated.", "The search went on to far references, which take a large shear, or a shift of over 1.2 Å for some atom or 0.56 Å as a root mean square, but any that DFT was given couldn't be relaxed, or changed too far as it relaxed."]}, "run_times": {"this_property": ["r²SCAN+rVV10 relaxation, 9 runs (34 atoms): from 24 s (90 k-points, 2 steps) to 58 s (200 k-points, 8 steps) on 16 vCPUs, summing to 6.5 min.", "r²SCAN+rVV10 single point with band energies, 2 runs (34 atoms, 24 k-points): 11 s (bands at 31 k-points) and 17 s (bands at 75 k-points) on 16 vCPUs (AMD EPYC).", "r²SCAN+rVV10 single point with Berry-phase polarisation, 7 runs (34 atoms, 100 k-points): 15 to 21 s each on 16 vCPUs (AMD EPYC), summing to 2.2 min.", "The learned potential PET-OMat, screening of polarisation-switching paths (34 atoms, 4 paths): 65 s on 4 vCPUs (AMD EPYC).", "Together these used 2.5 vCPU-hours."]}}